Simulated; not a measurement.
{"formula": "Na2MnGe2S6", "space_group": "Cc", "property": "relaxed structure and formation energy", "method": {"name": "r²SCAN", "program": "dft", "known_error": "On compounds other than oxides and halides in our tests, it missed measured formation enthalpies by 0.06 eV per atom and volumes by 1.6% on average. Its competing phases and elements may have used any of our builds. Put on one zero, their energies agreed within 0.13 meV per atom in nine of ten, but about one magnetic run in fifty ended in another state."}, "notes": ["A learned potential took the relaxation's first steps, and DFT finished it. No distortion of lower symmetry was looked for, except any that an order of spins or orbitals brings, so the crystal may be unstable against one.", "The hull is built from a list of measured and predicted phases of these elements, in the same method. Most of those were relaxed by a learned potential and then loosely by DFT, which in a few left the potential's cell as it was.", "In our tests the cohesive energies of 22 transition metals missed by 0.4 eV per atom on average, and a compound carries its elements' errors in proportion.", "A label such as Na1 counts that element's sites, in the structure's order.", "Our list of phases has no other structure of this formula, so none was compared.", "Its gap is called direct or indirect in the zone of the magnetic cell, which is twice as large as the crystal's primitive cell and folds its bands.", "r²SCAN can choose the wrong magnetic order, or give one to a crystal that really has none."], "caution": "Some of these results are doubtful; see the notes after them.", "values": {"formation_energy_eV_per_atom": -0.871, "energy_above_hull_meV_per_atom": 1, "cohesive_energy_eV_per_atom": 3.68, "band_gap_eV": 2.21, "gap_is_direct": false, "least_direct_gap_eV": 2.24, "density_g_per_cm3": 2.79, "volume_Å3_per_atom": 23.72, "magnetic_order": "antiferromagnetic", "kind_of_order_is_decided_in_this_method": true, "net_moment_μB_per_formula_unit": 0.0, "dimensions_of_bonding": 3, "is_polar": true, "nearest_neighbours_Å": {"Ge–S": 2.16, "Mn–S": 2.41, "Na–S": 2.81}, "neighbours": {"Na1": "6 S at 2.82 to 3.23 Å", "Na2": "5 S at 2.81 to 2.98 Å", "Mn": "4 S (2 at 2.41, 1 at 2.42 and 1 at 2.43 Å) [MnS₄ tetrahedron, angles 99 to 119°]", "Ge1 and Ge2": "4 S at 2.16 to 2.28 Å [GeS₄ tetrahedron, angles 99 to 116°]", "S1 and S3": "1 Ge at 2.18 Å, 1 Mn at 2.41 to 2.43 Å (Ge–S–Mn 98 to 108°) and 2 Na at 2.85 to 3.23 Å", "S2 and S6": "2 Ge at 2.26 to 2.28 Å (105 to 108° apart) and 2 Na at 2.87 to 3.13 Å", "S4": "1 Ge at 2.19 Å, 1 Mn at 2.42 Å (Ge–S–Mn 106°) and 2 Na at 2.81 and 2.82 Å", "S5": "1 Ge at 2.16 Å, 1 Mn at 2.41 Å (Ge–S–Mn 104°) and 1 Na at 2.90 Å"}, "shortest_distances_of_other_pairs_Å": {"Mn–Ge": 3.49, "Ge–Ge": 3.6, "Na–Ge": 3.75, "Na–Mn": 3.99}, "lowest_mixture_of_other_formulas": [{"formula": "Na2Ge2S5", "space_group": "Pna2_1", "share_of_atoms": 0.818, "formation_energy_eV_per_atom": -0.816, "structure_is_by_analogy": true}, {"formula": "MnS", "space_group": "F-43m", "share_of_atoms": 0.182, "formation_energy_eV_per_atom": -1.12, "structure_is_from": "the Materials Project"}], "energy_above_that_mixture_meV_per_atom": 1}, "structure": {"cell": {"a": 7.301, "b": 12.51, "c": 11.58, "beta": 99.36}, "sites": [["Na", "4a", 0, 0.0064, 0], ["Na", "4a", 0.1147, 0.3005, 0.6343], ["Mn", "4a", 0.1729, 0.2476, 0.2906], ["Ge", "4a", 0.0462, 0.3594, 0.0129], ["Ge", "4a", 0.3691, 0.0229, 0.764], ["S", "4a", 0.1089, 0.059, 0.2761], ["S", "4a", 0.1269, 0.4319, 0.8497], ["S", "4a", 0.3033, 0.3364, 0.1356], ["S", "4a", 0.3675, 0.2813, 0.4766], ["S", "4a", 0.3684, 0.1898, 0.8134], ["S", "4a", 0.3942, 0.0022, 0.0733]], "relaxed_in": "r²SCAN", "before_relaxation": {"source": "a guess, made by putting other elements into another crystal's structure, and relaxing or resizing it with learned potentials", "space_group": "Cc", "cell": {"a": 7.365, "b": 12.523, "c": 11.631, "beta": 100.38}, "sites": [["Na", "4a", 0, 0.0099, 0], ["Na", "4a", 0.1134, 0.2997, 0.6367], ["Mn", "4a", 0.1743, 0.246, 0.2891], ["Ge", "4a", 0.0426, 0.3604, 0.0147], ["Ge", "4a", 0.3679, 0.0236, 0.7642], ["S", "4a", 0.1089, 0.0572, 0.2751], ["S", "4a", 0.1225, 0.4323, 0.8528], ["S", "4a", 0.3005, 0.3354, 0.1367], ["S", "4a", 0.3625, 0.279, 0.4784], ["S", "4a", 0.3734, 0.1906, 0.8122], ["S", "4a", 0.3948, 0.0031, 0.0752]]}}, "notes_on_the_results": {"notes": ["Through its 6 S, Na1 shares edges with 2 Ge, and corners with 6 Na (Na–S–Na 88 to 139°), 4 Mn and 4 Ge. Through its 5 S, Na2 shares an edge with 1 Ge, and corners with 4 Na (Na–S–Na 88 to 122°), 3 Mn and 5 Ge. Through its 4 S, Mn shares corners with 7 Na and 4 Ge. Through its 4 S, Ge1 shares an edge with 1 Na, and corners with 6 Na, 2 Mn and 2 Ge (Ge–S–Ge 105 to 108°). Through its 4 S, Ge2 shares edges with 2 Na, and corners with 3 Na, 2 Mn and 2 Ge (Ge–S–Ge 105 to 108°).", "The formation energy is relative to bcc Na, antiferromagnetic δ-Mn (lower in r²SCAN than its usual form), diamond Ge and orthorhombic S₈.", "The Na₂Ge₂S₅ in the mixture lies 7 meV per atom below a measured form, which is in space group Cmcm (COD 1538474).", "The MnS in the mixture lies 45 meV per atom below its usual form, which is in space group Fm-3m (COD 9008675).", "The relaxed crystal is itself among the listed phases, one built by analogy with a form of Na₂ZnGe₂S₆.", "Without a U, the gap in r²SCAN of a compound with moments on an open d shell can be several times too narrow."]}, "run_times": {"relaxation_and_ground_state": ["The learned potential PET-OMat, first guess at the structure, which DFT may not use (22 atoms): 14 s on 4 vCPUs (Intel Xeon).", "r²SCAN single point, 14 runs (spin-polarised): from 14 s (22 atoms, 24 k-points, light settings) to 55 s (44 atoms, 48 k-points) on 16 vCPUs (Intel Xeon), summing to 5.8 min.", "r²SCAN relaxation (22 atoms, 24 k-points, spin-polarised, 6 steps): 59 s on 16 vCPUs (Intel Xeon).", "r²SCAN single point with band energies, 3 runs (44 atoms, 48 k-points, spin-polarised): from 84 s (bands at 10 k-points) to 4.0 min (bands at 58 k-points) on 16 vCPUs (Intel Xeon), summing to 8.3 min.", "Together these used 4.1 vCPU-hours."]}}